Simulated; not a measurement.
{"formula": "Bi12SiO20", "space_group": "I23", "property": "spin–orbit splittings at the band edges", "method": {"name": "r²SCAN with spin–orbit coupling", "program": "dft", "known_error": "In our tests on 11 semiconductors with no atom heavier than tellurium, r²SCAN's split-off energies were typically 5% under the measured ones (in Carrier and Wei, arXiv:cond-mat/0403409), while its gaps are usually too narrow, and its spin splittings have had only one test against measurement (Sakano et al., arXiv:1205.3005)."}, "notes": ["The bands, and so the gap, were made self-consistent with spin–orbit coupling, with no atom moved.", "Coordinates of k are in the reciprocal axes of the conventional cell.", "The remaining notes are on the crystal's structure and ground state.", "With spin–orbit coupling a gap in r²SCAN is usually too narrow, so it needn't be nearer the real one than the gap without."], "caution": "Some of these results are doubtful; see the notes after them.", "structure": {"cell": {"a": 10.147}, "sites": [["Bi", "24f", 0.0162, 0.1759, 0.3178], ["Si", "2a", 0, 0, 0], ["O", "8c", 0.1972, 0.1972, 0.1972], ["O", "8c", 0.4061, 0.4061, 0.4061], ["O", "24f", 0.0136, 0.3667, 0.7503]], "relaxed_in": "r²SCAN", "starting_structure": "a measured one from the Crystallography Open Database"}, "values": {"r²SCAN_gap_without_the_coupling_eV": 2.91, "r²SCAN_gap_with_the_coupling_eV": 2.56, "valence_top_at": "near k = (0.03, 0.03, 0)", "conduction_bottom_at": "near k = (0.66, 0, 0)", "valence_spin_splitting_meV": 3, "conduction_spin_splitting_meV": 180}, "measured": ["Measured: band gap 3.16 eV (powder, diffuse reflectance UV-vis absorption edge).", "Measured: band gap 3.25 eV (300 K, photocurrent excitation).", "Measured: band gap 3.4 eV (80 K, photocurrent excitation)."], "ground_state": {"method": "r²SCAN", "program": "dft", "energy_above_hull_meV_per_atom": 0, "magnetic_order": "none"}, "notes_on_the_results": {"notes": ["Without the coupling, the valence edge at Γ is a threefold level. With it, the second pair of levels there lies under 1 meV lower than the first, and the third 5.1 meV lower. The closest fit to one threefold level has a split-off energy of 5.1 meV. That doesn't count as a value, since without the coupling another level lies 404 meV lower, and the coupling here may be strong enough to mingle the two.", "Without the coupling, the conduction edge isn't a threefold level that lies clear of the other bands, so it gets no split-off energy.", "Spins at the valence edge: the band's two branches lie 2.8 meV apart. The edge lies 0.027 Å⁻¹ from Γ, where time reversal makes them meet, and 3.4 meV higher than the band there. That is more than the splitting, so the edge has been moved by something else, and no Rashba coefficient describes it.", "Spins at the conduction edge: the band's two branches lie 180 meV apart. The edge is a valley away from the k-points at which time reversal makes them meet, so it has no Rashba coefficient.", "The remaining notes are on the crystal's structure and ground state.", "The ground state's band edges weren't searched for again with spin–orbit coupling, so its gap with that may be too wide.", "Without spin–orbit coupling, a wide gap in r²SCAN of an oxide of Bi is typically within about 10% of the measured edge of absorption."]}, "run_times": {"this_property": ["r²SCAN+SOC single point with band energies (33 atoms, 3×3×3 k-mesh, with a search for the band edges): 21 min on 16 vCPUs (Intel Xeon)."]}}